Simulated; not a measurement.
{"formula": "Fe3(HPO4)4·4H2O", "space_group": "P2_1/c", "property": "relaxed structure and formation energy", "method": {"name": "r²SCAN+U (U = 2.5 eV on Fe)", "program": "dft", "known_error": "On oxides and halides with a U in our tests, it missed measured formation enthalpies by 0.03 eV per atom and volumes by 1% on average. Its competing phases and elements may have used any of our builds. Put on one zero, their energies agreed within 0.13 meV per atom in nine of ten, but about one magnetic run in fifty ended in another state."}, "notes": ["The hull is built from a list of measured and predicted phases of these elements, in the same method. Most of those were relaxed by a learned potential and then loosely by DFT, which in a few left the potential's cell as it was.", "The energies of the metals with a U, and of O₂, F₂ and Cl₂, each have a shift that is fitted to measured formation enthalpies.", "The formation energy leaves out zero-point energy, which matters with so much hydrogen.", "A label such as Fe1 counts that element's sites, in the structure's order.", "The formation energy is relative to Fe's fitted energy, H₂ molecules, black P (measured enthalpies usually start from red P or else from white P, which lies higher) and O₂'s fitted energy.", "Its gap is called direct or indirect in the zone of the magnetic cell, which is twice as large as the crystal's primitive cell and folds its bands.", "In our tests on oxides, the gap in r²SCAN with a U missed measured ones by 0.5 eV on average, and was about as often too wide as too narrow.", "r²SCAN+U can choose the wrong magnetic order, or give one to a crystal that really has none."], "caution": "Some of these results are doubtful; see the notes after them.", "values": {"formation_energy_eV_per_atom": -1.73, "energy_above_hull_meV_per_atom": 5, "band_gap_eV": 1.32, "gap_is_direct": true, "least_direct_gap_eV": 1.32, "density_g_per_cm3": 2.82, "volume_Å3_per_atom": 9.42, "magnetic_order": "antiferromagnetic", "kind_of_order_is_decided_in_this_method": true, "net_moment_μB_per_formula_unit": 0.0, "dimensions_of_bonding": 3, "is_polar": false, "nearest_neighbours_Å": {"H–O": 0.97, "P–O": 1.52, "Fe–O": 1.93}, "neighbours": {"Fe1": "6 O (2 at 2.08, 2 at 2.16 and 2 at 2.24 Å) [FeO₆ octahedron, angles 86 to 94°]", "Fe2": "6 O at 1.93 to 2.06 Å [FeO₆ octahedron, angles 84 to 101°]", "H1, H3, H4 and H6": "1 O at 0.97 to 0.98 Å, facing 1 O at 1.81 to 1.87 Å (O–H···O 150 to 169°)", "H2": "1 O at 0.97 Å, facing 1 O at 2.15 Å (O–H···O 169°)", "H5": "1 O at 1.02 Å, facing 1 O at 1.56 Å (O–H···O 178°)", "P1 and P2": "4 O at 1.52 to 1.60 Å", "O1 and O8": "2 H at 0.97 to 0.98 Å (105 to 109° apart) and 1 Fe at 2.06 to 2.16 Å", "O2, O3, O4, O6, O9 and O10": "1 P at 1.52 to 1.53 Å and 1 Fe at 1.93 to 2.08 Å (P–O–Fe 126 to 157°)", "O5": "1 H at 1.02 Å, 1 P at 1.60 Å and 1 Fe at 2.24 Å (P–O–Fe 127°)", "O7": "1 H at 0.98 Å and 1 P at 1.58 Å"}, "lowest_mixture_of_other_formulas": [{"formula": "Fe(H2PO4)2·2H2O", "space_group": "P2_1/c", "share_of_atoms": 0.538, "formation_energy_eV_per_atom": -1.634, "structure_is_from": "the Materials Project"}, {"formula": "FePO4·H2O", "space_group": "C2/c", "share_of_atoms": 0.462, "formation_energy_eV_per_atom": -1.853, "structure_is_from": "the Materials Project"}], "energy_above_that_mixture_meV_per_atom": 5}, "measured": ["Measured: volume 9.61 Å³/atom (diffraction)."], "structure": {"cell": {"a": 5.122, "b": 16.538, "c": 9.945, "beta": 119.31}, "sites": [["Fe", "2a", 0, 0, 0], ["Fe", "4e", 0.1078, 0.1989, 0.3811], ["H", "4e", -0.0131, 0.6162, 0.6711], ["H", "4e", 0.1302, 0.0483, 0.7603], ["H", "4e", 0.3128, 0.4656, 1.0285], ["H", "4e", 0.3196, 0.2043, 0.6915], ["H", "4e", 0.4205, 0.5835, 0.4383], ["H", "4e", 0.4255, 0.7082, 0.8505], ["P", "4e", 0.265, 0.6922, 0.5044], ["P", "4e", 0.4658, 0.5745, 0.184], ["O", "4e", 0.0086, 0.0584, 0.8084], ["O", "4e", 0.0674, 0.7002, 0.5778], ["O", "4e", 0.1278, 0.73, 0.3438], ["O", "4e", 0.2123, 0.6356, 0.1235], ["O", "4e", 0.293, 0.597, 0.4881], ["O", "4e", 0.3086, 0.0957, 0.3695], ["O", "4e", 0.3282, 0.4882, 0.1232], ["O", "4e", 0.3748, 0.1857, 0.6155], ["O", "4e", 0.3849, 0.0661, 0.1401], ["O", "4e", 0.4219, 0.2256, 0.8908]], "relaxed_in": "r²SCAN+U (U = 2.5 eV on Fe)", "before_relaxation": {"source": "a calculated one from the Materials Project", "space_group": "P2_1/c", "cell": {"a": 5.208, "b": 17.077, "c": 10.17, "beta": 119.59}, "sites": [["Fe", "2a", 0, 0, 0], ["Fe", "4e", 0.1209, 0.2031, 0.3721], ["H", "4e", 0.0022, 0.6178, 0.6604], ["H", "4e", 0.1798, 0.055, 0.8042], ["H", "4e", 0.2247, 0.504, 0.9932], ["H", "4e", 0.3162, 0.2005, 0.6762], ["H", "4e", 0.3828, 0.5862, 0.4283], ["H", "4e", 0.4198, 0.7036, 0.8584], ["P", "4e", 0.2491, 0.6946, 0.5041], ["P", "4e", 0.4537, 0.5813, 0.1926], ["O", "4e", 0.0058, 0.0614, 0.8154], ["O", "4e", 0.0554, 0.7005, 0.5783], ["O", "4e", 0.1169, 0.7377, 0.351], ["O", "4e", 0.2087, 0.6418, 0.1458], ["O", "4e", 0.2551, 0.6016, 0.4755], ["O", "4e", 0.3065, 0.1091, 0.3417], ["O", "4e", 0.3136, 0.5014, 0.1031], ["O", "4e", 0.3787, 0.1824, 0.6043], ["O", "4e", 0.4189, 0.0555, 0.1404], ["O", "4e", 0.4319, 0.2206, 0.8893]]}}, "notes_on_the_results": {"notes": ["DFT reaches this structure both by itself and after a learned potential has taken the relaxation's first steps. No distortion of lower symmetry was looked for, except any that an order of spins or orbitals brings, so the crystal may be unstable against one.", "Through its 6 O, Fe1 shares corners with 4 P. Through its 6 O, Fe2 shares corners with 5 P. Through its 4 O, P1 shares corners with 4 Fe. Through its 4 O, P2 shares corners with 3 Fe.", "Occupations of the d shells' natural orbitals, out of 1 for each spin, with U = 2.5 eV on Fe: Fe1, majority 1.00 × 3, 0.99 × 2 and minority 0.99, 0.11, 0.06, 0.03, 0.02; Fe2, majority 1.00 × 3, 0.99 × 2 and minority 0.22, 0.21, 0.10, 0.09, 0.07.", "The electrons with a U may settle in several states, and this is the lowest that a search found in this cell."]}, "run_times": {"relaxation_and_ground_state": ["The learned potential PET-OMat, first guess at the structure, which DFT may not use (78 atoms): 31 s on 4 vCPUs (AMD EPYC).", "r²SCAN+U single point, 29 runs: from 9 s (78 atoms, 12 k-points, light settings) to 3.2 min (156 atoms, 32 k-points, spin-polarised) on 16 vCPUs (AMD EPYC), summing to 18 min.", "r²SCAN+U search for the lowest filling of the orbitals, 3 runs (spin-polarised, light settings): from 83 s (156 atoms, 3 k-points) to 3.3 min (78 atoms, 6 k-points) on 16 vCPUs (AMD EPYC), summing to 6.6 min.", "r²SCAN+U relaxation, 2 runs (78 atoms, spin-polarised): 75 s (8 k-points, 9 steps) and 1.8 min (12 k-points, 15 steps) on 16 vCPUs (AMD EPYC).", "r²SCAN+U single point with band energies, 2 runs (156 atoms, 32 k-points, spin-polarised): 91 s (bands at 5 k-points) and 3.8 min (bands at 36 k-points) on 16 vCPUs (AMD EPYC).", "Together these used 8.9 vCPU-hours."]}}